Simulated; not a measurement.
{"formula": "AlPS4", "space_group": "I-4", "property": "infrared spectrum", "method": {"name": "r²SCAN, from the harmonic vibrations at Γ and the Born charges", "program": "dft", "known_error": "In our tests of r²SCAN on 200 measured infrared and Raman lines of 41 crystals, half of the frequencies were within 1.6% and nine in ten within 7%, soft ones worst, but no intensity was compared with a measurement."}, "notes": ["By symmetry, the optical modes are 3A, seen in Raman spectra alone; and 4B + 4E, seen in both Raman and infrared spectra.", "Only a few kinds of bond are examined in naming a mode's motion, so it may also stretch others.", "The lines are at their harmonic, transverse frequencies. Stability away from Γ wasn't calculated. Intensities are areas, averaged over directions and for a mole of the formula as it's written. A relative one has the largest as 100, and is null where symmetry forbids the line. Brackets give the direction of the field that is absorbed. Only the main shares of the kinetic energy are given.", "The remaining notes are on the crystal's structure and ground state.", "The gap in r²SCAN is typically 20 to 30% too narrow, by our tests."], "values": {"infrared_active_lines": 8, "strongest_line_cm-1": 442, "its_intensity_km_per_mol": 1041, "total_intensity_km_per_mol": 2670, "highest_polar_longitudinal_frequency_cm-1": 580, "lines": [{"frequency_cm-1": 110, "symmetry": "E (⊥ c)", "relative_intensity": 2, "raman_active": true, "kinetic_energy": "S 94%"}, {"frequency_cm-1": 171, "symmetry": "A", "relative_intensity": null, "raman_active": true, "kinetic_energy": "S 100%"}, {"frequency_cm-1": 199, "symmetry": "B (∥ c)", "relative_intensity": 15, "raman_active": true, "kinetic_energy": "S 63%, Al 34%"}, {"frequency_cm-1": 243, "symmetry": "E (⊥ c)", "relative_intensity": 4, "raman_active": true, "kinetic_energy": "S 55%, Al 24%, P 22%"}, {"frequency_cm-1": 279, "symmetry": "B (∥ c)", "relative_intensity": 0, "raman_active": true, "kinetic_energy": "S 67%, P 22%"}, {"frequency_cm-1": 284, "symmetry": "A", "relative_intensity": null, "raman_active": true, "kinetic_energy": "S 100%"}, {"frequency_cm-1": 388, "symmetry": "B (∥ c)", "relative_intensity": 37, "raman_active": true, "kinetic_energy": "S 62%, Al 38%"}, {"frequency_cm-1": 419, "symmetry": "A", "relative_intensity": null, "raman_active": true, "kinetic_energy": "S 100%"}, {"frequency_cm-1": 442, "symmetry": "E (⊥ c)", "relative_intensity": 100, "raman_active": true, "kinetic_energy": "Al 53%, S 46%"}, {"frequency_cm-1": 510, "symmetry": "B (∥ c)", "relative_intensity": 33, "raman_active": true, "kinetic_energy": "P 58%, S 40%", "motion": "stretches P–S"}, {"frequency_cm-1": 547, "symmetry": "E (⊥ c)", "relative_intensity": 64, "raman_active": true, "kinetic_energy": "P 60%, S 36%", "motion": "stretches P–S"}]}, "structure": {"cell": {"a": 5.605, "c": 8.714}, "sites": [["Al", "2a", 0, 0, 0], ["P", "2c", 0, 0.5, 0.25], ["S", "8g", 0.221, 0.2802, 0.374]], "relaxed_in": "r²SCAN", "starting_structure": "a calculated one from the Open Quantum Materials Database"}, "ground_state": {"method": "r²SCAN", "program": "dft", "energy_above_hull_meV_per_atom": 15, "magnetic_order": "none"}, "notes_on_the_results": {"notes": ["The Born charges, as means over directions and each element's atoms, are 2.74 for Al, 2.96 for P and −1.43 for S. A line's dipole needn't follow from the mean Born charges, since their principal values run from −2.41 to −0.85 for S.", "The remaining notes are on the crystal's structure and ground state.", "The crystal lies 15 meV per atom above another structure of this formula, one from the Materials Project in space group P-42c."]}, "run_times": {"this_property": ["r²SCAN DFPT Γ-point phonons, permittivity and Born charges with their ground state (6 atoms, 4×4×4 k-mesh, further k-points of its own for the field's response): 31 s on 4 vCPUs (Intel Xeon)."]}}